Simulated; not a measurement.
{"formula": "Ti4TaFe5", "space_group": "P4/mmm", "property": "electric field gradients and quadrupole couplings", "method": {"name": "r²SCAN", "program": "dft", "known_error": "In our tests on 74 crystals, none a known magnet or with a U, 83 quadrupole couplings lay typically 10% from the measured ones, but small ones can be far off, and in four salts with nearly degenerate d orbitals Fe's Mössbauer splittings were mostly 1.6 to 3 times too large."}, "notes": ["The gradients are for atoms at rest. Vzz is the tensor's principal value of largest size. A coupling is the size of eQVzz/h, for the isotope's tabulated quadrupole moment Q (Stone, IAEA, INDC(NDS)-0833, 2021). A site's number counts its element's sites in the structure's order.", "Spin–orbit coupling is left out, which can move the gradients at and beside Ta. In our tests it moved some heavy elements' by next to nothing, and Bi's in Bi₂Se₃ by over half.", "At Ta, Fe1, Fe2 and Fe3, a coarser mesh of k-points may change the gradient by up to a quarter, or by 0.04 × 10²¹ V/m² where it is small.", "The gradients are those of the magnetic state, whose order, uneven filling of the orbitals or slight distortion can give a site a gradient or an asymmetry that the structure's symmetry forbids. Where it makes a site's atoms differ, the largest is given. An NQR line leaves out the hyperfine field of that order, which would split it.", "The remaining notes are on the crystal's structure and ground state.", "r²SCAN puts the magnetic metals Cr, Fe and Co too low in energy beside many of their compounds, so one that has been made can seem unstable, most of all where that element is among its competing phases.", "r²SCAN can give a metal moments that are too large, or that the real one lacks, and can choose the wrong order."], "caution": "Some of these results are doubtful; see the notes after them.", "values": {"sites": {"Ti1": {"Vzz_1e21_V_per_m2": 0.28, "asymmetry": 0.83, "Vzz_axis": "at right angles to c", "isotope": "49Ti", "quadrupole_coupling_size_MHz": 1.66, "highest_NQR_line_MHz": 0.33}, "Ti2": {"Vzz_1e21_V_per_m2": -0.12, "asymmetry": 0.31, "Vzz_axis": "along c", "isotope": "49Ti", "quadrupole_coupling_size_MHz": 0.726, "highest_NQR_line_MHz": 0.154}, "Ta": {"Vzz_1e21_V_per_m2": 2.97, "asymmetry": 0.45, "isotope": "181Ta", "quadrupole_coupling_size_MHz": 228, "highest_NQR_line_MHz": 47.8}, "Fe1": {"Vzz_1e21_V_per_m2": -0.72, "asymmetry": 0.54}, "Fe2": {"Vzz_1e21_V_per_m2": -0.49, "asymmetry": 0.7}, "Fe3": {"Vzz_1e21_V_per_m2": 0.71, "asymmetry": 0.91}}}, "structure": {"cell": {"a": 2.955, "c": 14.986}, "sites": [["Ti", "2g", 0, 0, 0.2053], ["Ti", "2g", 0, 0, 0.4018], ["Ta", "1a", 0, 0, 0], ["Fe", "1d", 0.5, 0.5, 0.5], ["Fe", "2h", 0.5, 0.5, 0.1052], ["Fe", "2h", 0.5, 0.5, 0.3039]], "relaxed_in": "r²SCAN", "starting_structure": "a calculated one from the Alexandria database"}, "ground_state": {"method": "r²SCAN", "program": "dft", "energy_above_hull_meV_per_atom": 26, "magnetic_order": "antiferromagnetic", "kind_of_order_is_decided_in_this_method": false}, "notes_on_the_results": {"notes": ["At Ti1, a coarser mesh of k-points changes the gradient by 13%.", "At Ti2, a coarser mesh of k-points changes the gradient by 23%.", "Where the asymmetry is near 1, Vzz's sign and axis say little.", "The remaining notes are on the crystal's structure and ground state.", "The magnetic order is undecided, since the lowest states are too close to rank with confidence.", "In its magnetic order, a distortion strains the crystal by up to 0.2%, which is averaged out in the structure that is given."]}, "run_times": {"this_property": ["r²SCAN single point with electric field gradients, 2 runs (20 atoms, spin-polarised): 2.8 min (378 k-points) and 5.0 min (720 k-points) on 16 vCPUs (AMD EPYC)."]}}